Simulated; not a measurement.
{"formula": "Mn2PtGa", "space_group": "P4/mmm", "property": "Bader charges", "method": {"name": "r²SCAN, with Bader's analysis of the density", "program": "our DFT code", "known_error": "In our tests on over 100 crystals, our DFT code's and VASP's mean charges of an element differed by 0.01 e in the median, and by about 0.3 e at most, in perchlorates, where our DFT code's match a calculation with all the electrons."}, "notes": ["A Bader charge is not an oxidation state: in a salt it's usually smaller, and in an alloy it also counts how the atoms share the space.", "Our own script averages the atoms' charges, and gives any maximum of the density on a bond between two like atoms of a non-metal or metalloid to those atoms.", "Electrons between the atoms, as in an electride, count as an atom's unless the density has a maximum there.", "The values leave out spin–orbit coupling.", "The remaining notes are on the crystal's structure and ground state.", "r²SCAN can give a metal moments that are too large, or that the real one lacks, and can choose the wrong order.", "r²SCAN's large moments on Mn made several metals' volumes over 5% too large in our tests."], "caution": "The crystal's structure or ground state is in some doubt; see the notes after the results.", "values": {"mean_charges_e": {"Mn": 0.68, "Pt": -1.44, "Ga": 0.09}, "mean_basin_volumes_Å3": {"Mn": 11.5, "Pt": 21.3, "Ga": 14.0}}, "structure": {"cell": {"a": 3.886, "c": 3.854}, "sites": [["Mn", "2e", 0, 0.5, 0.5], ["Pt", "1a", 0, 0, 0], ["Ga", "1c", 0.5, 0.5, 0]], "relaxed_in": "r²SCAN", "starting_structure": "a calculated one from the Alexandria database"}, "ground_state": {"method": "r²SCAN", "program": "our DFT code", "energy_above_hull_meV_per_atom": 0, "magnetic_order": "antiferromagnetic"}, "notes_on_the_results": {"notes": ["The remaining notes are on the crystal's structure and ground state.", "In its magnetic order, a distortion shifts atoms by up to 0.02 Å, which is averaged out in the structure that is given."]}, "run_times": {"this_property": ["Our DFT code, r²SCAN single point with Bader charges (16 atoms, 864 k-points, spin-polarised): 49 s on 16 vCPUs (AMD EPYC)."]}}